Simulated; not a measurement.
{"material": "amorphous Si₃₀Te₇₀", "family": "selector and phase-change alloys", "design": {"base": "Te", "second": "Si", "second_percent": 30, "third": null, "third_percent": 0, "fourth": null, "fourth_percent": 0}, "nominal_atomic_percent": {"Si": 30.0, "Te": 70.0}, "method": "One cell of this glass, which learned potentials quenched from the melt and DFT then relaxed. One cell's values scatter about the glass's. The melts were cooled under a load, which was chosen to bring six trial glasses near their measured densities. So fast a quench leaves more disorder than a real glass has, and the composition may really crystallise or unmix. VASP then calculated the cells in r²SCAN+rVV10 at one k-point, without spin. A cell counts as relaxed if no force is over 0.15 eV/Å. A learned potential proposes how the ions follow a strain or a field, and directions in which it slides are pinned. That can leave one cell's modulus a fifth too high. The moduli are Voigt's averages, an upper bound. Neighbours are counted within 0.4 Å of the sum of their covalent radii but not across four-membered rings, and their means are over the atoms. The mean bond length averages each kind of bond's median. The formation energy is from the elements' crystals and molecules, whose runs had their own cutoff and k-meshes, with no correction. The electrons' responses are plain r²SCAN's. The spectrum is of independent electrons on a finer mesh, with the empty bands raised by HSE06's shift. Tauc's line is fitted where α is 100,000 to 400,000 per cm. The index is at 1550 nm, from that spectrum alone. The index leaves out the defects' absorption, below the Tauc gap or under 0.25 eV in r²SCAN. A nearly gapless cell's index can be a fifth from the others'.", "check_against_measurements": {"summary": "Against measurements on chalcogenide films and glasses, this method's mean error, and its root-mean-square error in a change, were: density 3% low and 4% (32 cases, and 1 with no value); Young's modulus 14% low and 20% (32 cases); index 7% high and 11% (18 cases); dielectric constant κ 4% high and 24% (8 cases, and 2 with no value); Tauc gap 22% low and 29% (27 cases). Over amorphous materials of all sorts, they were 1% high and 2% for 50 bond lengths, and 1% high and 13% for 53 coordination numbers. Between like materials the Tauc gap did no better than predicting no change. There were too few cases to judge dielectric constant κ. No formation energy or thermal conductivity was compared.", "properties": {"density": {"bar": "met", "least_change_taken_as_resolved": "10%"}, "Young's modulus": {"bar": "missed, with an error in a change of 20%, against a bar of 13% and 44% for predicting no change", "least_change_taken_as_resolved": "22%"}, "refractive index": {"bar": "missed, with an error in a change of 11%, against a bar of 3.5% and 22% for predicting no change", "least_change_taken_as_resolved": "13%"}, "mean bond length": {"bar": "missed, with an error in a change of 2.7% among films, against a bar of 2% and 22% for predicting no change", "least_change_taken_as_resolved": "4%"}, "mean coordination number": {"bar": "missed, with an error in a change of 13% (15% among films), against a bar of 10% and 69% for predicting no change", "least_change_taken_as_resolved": "17%"}}, "failed": {"Tauc gap, between like materials": "an error in a change of 29%, against a bar of 9% and 24% for predicting no change"}}, "atoms_in_the_cell": {"Si": 30, "Te": 70}, "density_g_per_cm3": 4.532, "youngs_modulus_gpa": 17.947, "mean_coordination": 2.66, "mean_bond_length_angstrom": 2.569, "formation_energy_ev_per_atom": 0.016, "bulk_modulus_gpa": 13.214, "shear_modulus_gpa": 7.046, "failures": [], "structure_from_the_learned_potential": {"cubic_cell_side_angstrom": 15.202, "positions_angstrom": {"Si": [[10.703, 13.602, 13.291], [2.632, 12.364, 1.404], [1.319, 2.135, 5.4], [3.908, 6.357, 5.742], [2.217, 3.972, 14.818], [1.818, 0.976, 2.019], [3.764, 9.512, 3.485], [2.396, 9.452, 9.917], [8.494, 2.928, 4.606], [13.11, 8.809, 9.122], [4.459, 13.965, 13.645], [7.531, 6.084, 14.734], [5.279, 11.236, 8.951], [10.868, 9.25, 2.002], [4.67, 7.796, 7.419], [1.801, 1.06, 8.707], [9.949, 14.864, 3.916], [11.647, 0.225, 10.282], [4.319, 15.101, 11.513], [7.172, 5.264, 7.217], [0.587, 9.058, 11.392], [8.157, 6.483, 10.756], [12.795, 0.87, 12.211], [14.771, 1.619, 9.18], [10.044, 11.338, 2.756], [1.242, 3.85, 7.019], [4.189, 10.057, 7.212], [0.412, 6.368, 13.849], [8.078, 12.759, 14.946], [12.427, 9.853, 5.432]], "Te": [[5.202, 4.144, 5.991], [9.142, 15.058, 14.727], [1.915, 4.871, 12.486], [6.19, 12.085, 13.452], [14.094, 10.823, 11.838], [4.653, 7.146, 3.462], [5.225, 6.208, 13.68], [6.808, 4.627, 9.674], [2.585, 2.966, 3.355], [6.833, 1.395, 13.014], [1.617, 1.506, 14.765], [4.648, 4.103, 0.219], [13.182, 3.085, 15.182], [4.268, 10.462, 1.198], [3.903, 11.128, 11.062], [13.221, 6.367, 12.942], [10.087, 6.778, 9.171], [1.432, 8.67, 13.745], [13.798, 11.766, 5.941], [9.432, 4.635, 6.234], [2.278, 0.057, 6.438], [4.961, 11.111, 5.06], [9.899, 11.317, 13.958], [7.659, 10.607, 9.509], [0.641, 5.417, 0.97], [9.837, 12.635, 7.138], [7.637, 11.829, 2.102], [11.148, 14.815, 6.114], [2.243, 14.343, 10.287], [7.147, 7.743, 7.011], [5.483, 13.505, 7.924], [3.699, 7.23, 9.694], [1.287, 9.256, 3.548], [14.854, 2.17, 11.661], [5.451, 0.346, 0.171], [13.491, 14.724, 8.725], [9.125, 7.675, 2.928], [14.091, 1.865, 4.796], [12.691, 7.794, 6.858], [13.799, 11.218, 8.969], [7.351, 8.206, 0.87], [10.408, 2.037, 3.174], [11.641, 8.783, 14.912], [9.827, 10.521, 5.274], [14.01, 3.636, 7.786], [13.132, 14.142, 13.761], [3.677, 14.436, 2.512], [1.738, 10.324, 7.642], [8.352, 4.019, 0.713], [12.973, 8.758, 3.243], [10.29, 13.396, 10.812], [4.402, 2.355, 11.97], [6.483, 14.701, 10.225], [0.705, 11.927, 3.017], [11.092, 8.933, 10.618], [7.453, 1.172, 6.066], [14.762, 0.07, 2.711], [2.149, 12.988, 14.197], [7.318, 8.737, 11.54], [11.471, 4.072, 10.886], [2.809, 3.365, 8.961], [11.425, 13.383, 2.43], [14.795, 7.11, 10.06], [7.45, 14.433, 4.031], [10.019, 2.045, 9.649], [9.285, 5.841, 12.935], [12.109, 5.932, 0.261], [11.211, 2.51, 13.387], [6.785, 4.007, 3.069], [1.382, 6.123, 5.965]]}}, "structure_relaxed_by_dft": {"cubic_cell_side_angstrom": 15.299, "positions_angstrom": {"Si": [[10.773, 13.788, 13.298], [2.672, 12.446, 1.451], [1.371, 2.165, 5.446], [4.036, 6.513, 5.826], [2.29, 4.034, 14.967], [1.806, 0.991, 2.016], [3.804, 9.615, 3.567], [2.333, 9.602, 9.98], [8.492, 2.936, 4.638], [13.295, 8.77, 9.066], [4.492, 14.024, 13.749], [7.671, 6.005, 14.788], [5.318, 11.349, 9.036], [11.024, 9.321, 1.852], [4.763, 7.921, 7.557], [1.798, 1.123, 8.82], [9.905, 14.924, 3.951], [11.679, 0.455, 10.34], [4.315, 15.195, 11.625], [7.213, 5.261, 7.358], [0.509, 9.075, 11.422], [8.148, 6.512, 10.871], [12.77, 1.034, 12.311], [14.874, 1.753, 9.232], [10.148, 11.374, 2.692], [1.416, 3.902, 7.04], [4.244, 10.167, 7.291], [0.524, 6.472, 13.981], [8.15, 12.82, 15.004], [12.436, 9.775, 5.409]], "Te": [[5.276, 4.274, 5.989], [9.203, 15.178, 14.781], [2.009, 4.916, 12.625], [6.201, 12.111, 13.564], [13.799, 10.584, 11.866], [4.802, 7.302, 3.544], [5.365, 6.068, 13.715], [6.713, 4.68, 9.808], [2.654, 2.921, 3.38], [6.868, 1.4, 13.104], [1.564, 1.607, 14.888], [4.734, 4.096, 0.26], [12.941, 2.941, 0.286], [4.318, 10.541, 1.268], [3.891, 11.237, 11.124], [13.445, 6.215, 13.145], [10.118, 6.681, 9.232], [1.552, 8.767, 13.699], [13.794, 11.708, 6.004], [9.441, 4.5, 6.405], [2.185, 0.052, 6.552], [4.955, 11.253, 5.13], [10.064, 11.478, 14.002], [7.683, 10.679, 9.659], [0.9, 5.652, 1.029], [9.469, 12.53, 6.963], [7.733, 11.814, 2.064], [10.926, 14.692, 6.243], [2.177, 14.513, 10.424], [7.266, 7.774, 7.214], [5.534, 13.634, 8.053], [3.714, 7.399, 9.8], [1.327, 9.276, 3.545], [14.742, 2.456, 11.672], [5.495, 0.341, 0.131], [13.493, 15.032, 8.738], [9.345, 7.668, 2.794], [14.228, 1.984, 4.835], [12.75, 7.719, 6.844], [13.798, 11.268, 8.925], [7.444, 8.12, 0.837], [10.458, 2.019, 3.298], [11.865, 8.765, 14.936], [9.86, 10.364, 5.157], [14.275, 3.78, 7.775], [13.232, 14.261, 13.662], [3.672, 14.555, 2.509], [1.766, 10.415, 7.665], [8.501, 3.981, 0.73], [13.076, 8.788, 3.203], [10.252, 13.752, 10.812], [4.4, 2.35, 12.09], [6.512, 14.775, 10.409], [0.801, 11.966, 3.129], [11.516, 8.754, 10.856], [7.282, 1.152, 5.928], [14.895, 0.08, 2.862], [2.167, 13.093, 14.345], [7.383, 8.796, 11.668], [11.564, 4.499, 10.449], [2.946, 3.361, 9.015], [11.465, 13.487, 2.498], [15.034, 7.11, 10.001], [7.399, 14.508, 3.901], [9.963, 2.258, 9.884], [9.389, 5.75, 12.955], [12.273, 5.763, 0.304], [11.111, 2.435, 13.591], [6.926, 4.176, 3.066], [1.525, 6.204, 6.027]]}}, "run_times": ["melt and quench on a learned NEP in LAMMPS, and an anneal on PET-MAD-S 1.6, 6 runs (100 atoms): 1,054 to 1,336 s each on 4 vCPUs (AMD EPYC).", "r²SCAN+rVV10 relaxation in VASP, 6 runs (100 atoms): 556 to 2,128 s each on 16 vCPUs (AMD EPYC, Intel Xeon).", "r²SCAN response to a field in VASP, 4 runs (100 atoms): 1,238 to 4,270 s each on 16 vCPUs (AMD EPYC, Intel Xeon).", "r²SCAN+rVV10 force constants in VASP, 4 runs (100 atoms): 522 to 951 s each on 16 vCPUs (AMD EPYC, Intel Xeon).", "r²SCAN+rVV10 elastic constants in VASP, 6 runs (100 atoms): 872 to 2,469 s each on 16 vCPUs (AMD EPYC, Intel Xeon).", "HSE06 levels in VASP, 4 runs (100 atoms): 146 to 329 s each on 16 vCPUs (AMD EPYC, Intel Xeon).", "r²SCAN optical spectrum in VASP, 4 runs (100 atoms): 663 to 1,076 s each on 16 vCPUs (AMD EPYC, Intel Xeon)."]}